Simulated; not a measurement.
{"formula": "Sr3Ru2O7", "space_group": "I4/mmm", "property": "vacancy", "of": {"defect": "Ru vacancy", "charge": 0}, "method": {"name": "r²SCAN supercell, relaxed in a fixed cell", "program": "dft", "known_error": "In 25 pure metals the vacancy's energy was 0.3 eV from the measured one on average and up to 1.1 eV off; no alloy or metallic compound was checked, and of magnetic compounds only two oxides, whose O vacancies were 0.3 and 0.9 eV too high."}, "notes": ["It is in a ferromagnetic supercell of 108 atoms that repeats every 11.8 Å.", "In the compound the chemical potential of Ru is at most its element's, and wherever it is lower, the vacancy costs less by as much.", "The remaining notes are on the crystal's structure and ground state.", "A real form can lie above another if it is made at high pressure or temperature. DFT can also misrank two forms, as r²SCAN puts rutile above anatase, and hcp Co above bcc.", "Without a U, r²SCAN can turn an insulating oxide or halide with moments into a metal.", "r²SCAN can give a metal moments that are too large, or that the real one lacks, and can choose the wrong order."], "caution": "Some of these results are doubtful; see the notes after them.", "structure": {"cell": {"a": 3.942, "c": 20.278}, "sites": [["Sr", "2a", 0, 0, 0], ["Sr", "4e", 0, 0, 0.1837], ["Ru", "4e", 0, 0, 0.4024], ["O", "2b", 0, 0, 0.5], ["O", "4e", 0, 0, 0.3043], ["O", "8g", 0, 0.5, 0.0963]], "relaxed_in": "r²SCAN", "starting_structure": "a calculated one from the Materials Project"}, "values": {"formation_energy_with_its_atom_put_in_its_element_eV": 1.38, "the_same_with_no_atom_moved_eV": 4.46, "element_as": "hcp Ru (space group P6_3/mmc)", "change_of_net_moment_muB": 1.5}, "ground_state": {"method": "r²SCAN", "program": "dft", "energy_above_hull_meV_per_atom": 6, "magnetic_order": "ferromagnetic", "kind_of_order_is_decided_in_this_method": false}, "notes_on_the_results": {"notes": ["Relaxing moves the nearest atoms: 6 O by 0.09 to 0.30 Å outwards. The distances that shorten by 0.4 Å or more, to under 3.6 Å, are 4 Sr–Sr from 3.94 to 3.51 Å.", "A learned potential (PET-OMat) finds the crystal itself ready to distort, which may be its own error, so DFT started from the undistorted crystal. Other minima weren't looked for, and one may be lower.", "The remaining notes are on the crystal's structure and ground state.", "The crystal lies 6 meV per atom above another structure of this formula, one from the Materials Project in space group Ccce.", "The magnetic order is undecided, since the lowest states are too close to rank with confidence.", "The ground state leaves out spin–orbit coupling, which is strong on Ru, and can change or remove the moments, and with them the order and any gap."]}, "run_times": {"this_property": ["The learned potential PET-OMat, relaxations of a supercell with a vacancy (107 atoms, 1 defect position): 2.2 min on 16 vCPUs (Intel Xeon).", "r²SCAN relaxation in a fixed cell, 2 runs (16 k-points, spin-polarised): 2.6 min (108 atoms, 5 steps) and 4.6 min (107 atoms, 10 steps) on 16 vCPUs (AMD EPYC).", "r²SCAN single point, 3 runs (spin-polarised): from 11 s (12 atoms, 1,125 k-points) to 7.3 min (107 atoms, 5×5×5 k-mesh) on 16 vCPUs (AMD EPYC), summing to 9.5 min.", "r²SCAN single point (12 atoms, 144 k-points, spin-polarised): 12 s on 4 vCPUs (Intel Xeon 6975P-C).", "Together these used 5.1 vCPU-hours.", "Its runs, timed or not, include those on the perfect crystal, but not any shared ones behind its element's energy."]}}